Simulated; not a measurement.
{"formula": "TiCrCo2", "space_group": "P4/mmm", "property": "relaxed structure and formation energy", "method": {"name": "r²SCAN", "program": "dft", "known_error": "On magnetic metals in our tests, it missed measured formation enthalpies by 0.08 eV per atom and volumes by 2% on average. Its competing phases and elements may have used any of our builds. Put on one zero, their energies agreed within 0.13 meV per atom in nine of ten, but about one magnetic run in fifty ended in another state."}, "notes": ["A learned potential took the relaxation's first steps, and DFT finished it. No distortion of lower symmetry was looked for, except any that an order of spins or orbitals brings, so the crystal may be unstable against one.", "The hull is built from a list of measured and predicted phases of these elements, in the same method. Most of those were relaxed by a learned potential and then loosely by DFT, which in a few left the potential's cell as it was.", "In our tests the cohesive energies of 22 transition metals missed by 0.4 eV per atom on average, and a compound carries its elements' errors in proportion.", "The states at the Fermi level are averaged over about 0.1 eV.", "r²SCAN puts the magnetic metals Cr, Fe and Co too low in energy beside many of their compounds, so one that has been made can seem unstable, most of all where that element is among its competing phases. In our tests, the formation energies of CoSb, Co₂P, Zr₂Co, HfCo₂, FeGe, FeSi and Cr₃Si lay about 0.1 to 0.2 eV per atom above measured ones, but those of Pt's alloys with Cr or Fe (CrPt₃, FePt, FePt₃ and Fe₃Pt) lay about as far below.", "r²SCAN can give a metal moments that are too large, or that the real one lacks, and can choose the wrong order."], "structure": {"cell": {"a": 4.088, "c": 2.97}, "sites": [["Ti", "1a", 0, 0, 0], ["Cr", "1c", 0.5, 0.5, 0], ["Co", "2e", 0, 0.5, 0.5]], "relaxed_in": "r²SCAN", "before_relaxation": {"source": "a calculated one from the Alexandria database", "space_group": "P4/mmm", "cell": {"a": 4.084, "c": 2.988}, "sites": [["Ti", "1a", 0, 0, 0], ["Cr", "1c", 0.5, 0.5, 0], ["Co", "2e", 0, 0.5, 0.5]]}}, "values": {"formation_energy_eV_per_atom": -0.199, "energy_above_hull_meV_per_atom": 5, "cohesive_energy_eV_per_atom": 4.6, "band_gap_eV": 0.0, "states_at_fermi_level_per_eV_per_atom": 0.32, "unenhanced_sommerfeld_coefficient_mJ_per_K2_per_mol_of_atoms": 0.76, "density_g_per_cm3": 7.28, "volume_Å3_per_atom": 12.41, "magnetic_order": "ferrimagnetic", "kind_of_order_is_decided_in_this_method": true, "net_moment_μB_per_formula_unit": 4.07, "dimensions_of_bonding": 3, "is_polar": false, "nearest_neighbours_Å": {"Cr–Co": 2.53, "Ti–Co": 2.53}, "neighbours": {"Ti": "8 Co at 2.53 Å, 4 Cr at 2.89 Å and 2 Ti at 2.97 Å", "Cr": "8 Co at 2.53 Å, 4 Ti at 2.89 Å and 2 Cr at 2.97 Å", "Co": "4 Ti at 2.53 Å, 4 Cr at 2.53 Å and 6 Co (4 at 2.89 and 2 at 2.97 Å)"}, "lowest_mixture_of_other_formulas": [{"formula": "TiCo", "space_group": "Pm-3m", "share_of_atoms": 0.5, "formation_energy_eV_per_atom": -0.408, "structure_is_from": "the Materials Project"}, {"formula": "Co", "share_of_atoms": 0.25}, {"formula": "Cr", "share_of_atoms": 0.25}], "energy_above_that_mixture_meV_per_atom": 5}, "notes_on_the_results": {"notes": ["The formation energy is relative to ω-Ti (lower in r²SCAN than its usual form), antiferromagnetic bcc Cr and ferromagnetic fcc Co (lower in r²SCAN than its usual form).", "Another structure of this formula, one built by analogy with a form of TiMnCo₂, in space group Fm-3m, lies 24 meV per atom above the crystal."]}, "run_times": {"relaxation_and_ground_state": ["The learned potential PET-OMat, first guess at the structure, which DFT may not use (4 atoms): 9 s on 4 vCPUs (Intel Xeon).", "r²SCAN single point, 2 runs (4 atoms, spin-polarised): 9 s (180 k-points) and 19 s (576 k-points, light settings) on 4 vCPUs (Intel Xeon).", "r²SCAN relaxation (4 atoms, 784 k-points, spin-polarised, 5 steps): 22 s on 4 vCPUs (Intel Xeon).", "r²SCAN relaxation, 3 runs (spin-polarised): from 15 s (4 atoms, 784 k-points, 2 steps) to 29 s (8 atoms, 378 k-points, 6 steps) on 16 vCPUs, summing to 66 s.", "r²SCAN single point, 11 runs (light settings): from 6 s (4 atoms, 576 k-points) to 27 s (8 atoms, 288 k-points, spin-polarised) on 4 vCPUs (Intel Xeon), summing to 2.9 min.", "r²SCAN single point, 2 runs (spin-polarised): 14 s (8 atoms, 864 k-points) and 17 s (16 atoms, 180 k-points, light settings) on 16 vCPUs (Intel Xeon).", "r²SCAN single point with band energies (4 atoms, 4,312 k-points, bands at 373 k-points, spin-polarised): 13 s on 16 vCPUs (Intel Xeon).", "Together these used 45 vCPU-minutes."]}}